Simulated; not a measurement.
{"material": "amorphous SiO₂/largely crystalline HfO₂ with an oxide layer of 75% Nb and 25% Lu", "family": "dipole layers between amorphous silica and largely crystalline hafnia", "design": {"dopant": "Lu", "codopant": "Nb", "share": 75}, "added_cations_1e14_per_cm2": {"Lu": 1.81, "Nb": 5.44}, "method": "Learned potentials made this structure. NEP89 quenched the two films, and PET-MAD relaxed them, and then, with every mass set to 25 u, melted the middle of the stack at 5000 K, held it at 3200 K for 4.5 ps, cooled it to 1400 K in 9 ps and then to 100 K, and relaxed it. r²SCAN at 500 eV (PAW, Γ point, dipole correction) then relaxed it for up to 12 steps, towards 0.12 eV/Å. Atoms tagged 0 stayed where the potentials put them, and those tagged 2 moved as one body. The undoped stacks' and crystalline oxides' values were calculated beforehand in the DFT code, with the same PAW files. A threshold shift is the vacuum step of a blank, which is the same stack with a layer of HfO₂, less this stack's.", "check_against_measurements": "This method missed its check: for six elements, differences between mean shifts were 0.32 V off, where 0.25 was allowed and predicting no change gives 0.44. That supports a large change's direction, and not its size. The other quantities are unchecked. No measured shift was compared for Lu. No measured shift was compared for Nb.", "limits": "There is no silicon channel, gate metal or fixed charge, and the layer was put at the interface by hand. The potentials have no explicit long-range electrostatics. PET-MAD's energies favour large dipoles more than r²SCAN's do, so it probably exaggerates differences between layers. The slab's free faces can set its gap. The melt's height is fixed by an assumed volume for each oxide, which the added thickness mostly repeats.", "note": "This is one small glass. Its step scatters from glass to glass by 0.6 to 1.2 V, depending on the layer, so only the mean of many is a prediction. A state's shares are as the DFT code divides it among the atoms, and another division would give other shares.", "zero_of_the_shifts": "The blank only adds HfO₂ to HfO₂, which should shift nothing, yet its vacuum step lies 0.26 ± 0.05 V from that of the stack with no layer, for an unknown cause. So the zero of these shifts is unsure by about that much, and those from the blank were mostly more negative than the measured ones. This layer's mean shift is negative from the blank and positive from the stack with no layer, so the calculation doesn't show which way it moves a threshold.", "threshold_shift_of_all_cells_V": {"mean": -0.07, "standard_error": 0.066, "cells": 128, "mean_from_the_stack_with_no_layer": 0.194}, "r2SCAN": {"vacuum_step_hafnia_less_silica_eV": -0.639, "slab_gap_eV": 2.951, "highest_filled_state_shares": {"O": 0.96, "Si": 0.0, "Hf": 0.04, "Lu": 0.0, "Nb": 0.0}, "lowest_empty_state_shares": {"O": 0.34, "Si": 0.0, "Hf": 0.04, "Lu": 0.0, "Nb": 0.62}, "threshold_shift_V": -0.415, "largest_force_left_eV_per_angstrom": 0.414, "dopants": {"Lu": {"effective_coordination_number": 5.25, "oxygen_bond_angstrom": 2.193, "share_of_its_oxygens_on_Si": 0.18, "share_of_its_oxygens_on_Hf": 0.64}, "Nb": {"effective_coordination_number": 4.32, "oxygen_bond_angstrom": 1.893, "share_of_its_oxygens_on_Si": 0.07, "share_of_its_oxygens_on_Hf": 0.78}}, "Si_O_Si_bridges": 46, "oxygens_on_one_Si": 4, "O_O_bonds": 0}, "structure_from_the_learned_potentials": {"cell_angstrom": [10.5, 10.5, 30.0], "elements": "O Si O O O Si Si Si Si O O Si O O Si O O Si O O O Si O O O O O Si Si Si O O O O O Si O Si O Si O O O Si Si O O O Si Si O O Si O Si O O O O O O Si O O Si O O O O O O Si Hf O O Hf O Hf O Hf O O Hf O Hf O O O O O Hf Hf Hf O O Hf O O O Hf O Hf O Hf O O O O Hf Hf Hf Hf O Hf O O O Hf O O O O O Hf O Hf O O O O Hf O O O O Hf O O O O O Hf O O O O Lu O O O O O Nb Nb O O Nb Nb Nb O O O O O Nb Lu O O O O", "tags": "00010110100001111010110111100011010001011100000110011110100001100101011122221121112222111111222122112222111122111222211221212211111221112122221111111111111111111111111111", "positions_angstrom": [[9.705, 2.914, 5.48], [5.353, 4.503, 6.89], [2.316, 9.972, 6.004], [6.148, 3.746, 10.798], [0.91, 6.389, 7.82], [9.248, 6.212, 12.11], [5.932, 0.144, 11.677], [0.956, 6.766, 6.221], [1.645, 7.189, 11.859], [6.154, 0.969, 8.086], [7.594, 1.298, 5.918], [10.492, 2.656, 8.63], [0.578, 3.699, 7.534], [7.386, 0.609, 11.098], [4.932, 2.71, 11.058], [1.601, 7.316, 10.234], [1.598, 10.121, 10.657], [9.18, 1.547, 6.256], [5.167, 10.105, 10.337], [6.654, 5.392, 6.511], [1.183, 3.644, 11.922], [2.07, 10.163, 12.196], [1.204, 1.643, 9.008], [0.944, 0.101, 13.33], [7.796, 8.721, 10.288], [3.257, 0.616, 12.51], [9.274, 4.59, 12.273], [7.882, 5.614, 7.516], [3.874, 9.891, 6.541], [2.011, 6.292, 9.006], [0.174, 6.893, 12.474], [6.42, 6.333, 10.15], [5.508, 2.968, 6.373], [2.571, 5.891, 12.158], [10.183, 0.298, 5.907], [0.75, 9.684, 6.47], [4.953, 0.424, 5.838], [7.773, 7.2, 9.787], [9.308, 1.839, 7.855], [2.424, 4.491, 11.344], [9.681, 0.086, 9.875], [3.669, 3.521, 11.622], [0.666, 5.363, 5.398], [6.073, 1.426, 6.52], [3.725, 6.947, 6.703], [9.153, 5.271, 6.672], [5.13, 4.514, 8.511], [2.216, 4.854, 9.757], [10.118, 3.357, 11.623], [10.303, 4.247, 6.213], [4.221, 5.457, 6.246], [9.921, 3.287, 10.012], [0.732, 0.123, 9.405], [9.215, 9.828, 12.333], [6.317, 4.788, 9.597], [3.804, 10.355, 8.105], [9.768, 1.946, 12.323], [2.442, 7.147, 5.767], [4.506, 8.368, 6.466], [0.769, 9.697, 8.103], [0.193, 8.203, 6.004], [8.552, 10.036, 10.859], [5.443, 1.648, 12.203], [7.91, 7.113, 8.167], [4.909, 0.551, 9.055], [2.271, 8.536, 12.613], [7.689, 4.542, 8.738], [4.442, 1.961, 9.718], [3.37, 6.848, 8.3], [6.024, 9.41, 12.707], [9.021, 6.485, 10.526], [9.891, 0.567, 13.17], [0.981, 6.576, 24.164], [0.973, 2.574, 22.596], [0.981, 5.099, 22.78], [4.479, 1.322, 24.176], [9.474, 9.006, 21.012], [4.461, 5.553, 15.31], [2.731, 5.426, 24.596], [0.959, 6.767, 19.763], [6.057, 9.468, 17.808], [2.997, 6.595, 19.909], [6.229, 3.985, 23.07], [6.231, 0.174, 24.602], [0.978, 1.319, 24.176], [7.977, 10.353, 22.782], [6.45, 9.105, 20.871], [2.763, 3.944, 20.993], [0.503, 0.852, 19.934], [0.652, 8.273, 15.133], [2.236, 0.06, 18.92], [4.403, 2.82, 20.542], [7.98, 6.575, 24.166], [4.476, 7.823, 22.588], [0.979, 10.354, 22.774], [6.034, 3.215, 17.42], [2.728, 2.616, 24.55], [7.974, 2.575, 22.59], [7.71, 6.301, 18.471], [1.176, 2.901, 20.234], [6.232, 7.865, 24.544], [7.978, 1.324, 24.174], [4.48, 10.35, 22.787], [2.729, 3.984, 23.074], [8.608, 8.534, 16.219], [6.022, 6.511, 20.484], [6.027, 4.677, 16.238], [8.234, 0.804, 19.871], [6.229, 9.237, 23.072], [9.728, 9.24, 23.06], [7.023, 7.71, 17.313], [8.256, 0.089, 16.134], [9.804, 10.437, 17.512], [4.48, 6.57, 24.171], [2.723, 7.868, 24.541], [9.722, 2.62, 24.552], [7.975, 7.825, 22.581], [0.03, 8.494, 17.057], [6.309, 7.201, 15.464], [9.73, 5.43, 24.594], [4.478, 5.099, 22.781], [6.943, 1.374, 16.945], [9.73, 7.87, 24.531], [7.91, 7.49, 20.454], [4.476, 2.571, 22.591], [2.728, 9.236, 23.066], [1.698, 2.32, 18.219], [7.68, 3.465, 18.586], [9.632, 3.414, 20.646], [5.785, 1.497, 19.844], [7.761, 2.629, 20.435], [9.73, 0.176, 24.592], [6.23, 5.424, 24.594], [0.961, 4.733, 19.298], [5.058, 6.936, 17.86], [5.293, 10.064, 19.612], [2.725, 0.173, 24.595], [10.333, 4.093, 16.769], [7.979, 5.102, 22.779], [0.982, 7.824, 22.577], [6.226, 2.616, 24.545], [9.727, 3.987, 23.075], [6.215, 3.768, 21.03], [0.173, 6.718, 17.893], [4.092, 4.142, 14.137], [4.733, 4.07, 18.841], [9.363, 4.91, 18.533], [3.453, 9.465, 20.035], [6.51, 9.92, 15.263], [5.178, 6.661, 13.282], [2.944, 4.88, 16.558], [4.816, 2.127, 15.975], [6.47, 7.768, 13.676], [2.396, 8.904, 15.152], [4.039, 0.417, 17.925], [1.976, 9.459, 16.921], [5.163, 0.297, 16.362], [9.58, 10.138, 19.541], [4.667, 6.018, 19.373], [8.053, 6.924, 12.974], [3.385, 7.436, 15.287], [9.599, 6.361, 20.417], [8.376, 8.654, 18.81], [2.921, 1.514, 20.261], [1.581, 3.558, 16.759], [3.546, 2.128, 14.094], [1.834, 2.509, 15.278], [9.221, 0.763, 14.604], [3.758, 10.393, 15.086], [0.844, 8.86, 19.099]]}, "structure_after_r2SCAN": {"cell_angstrom": [10.5, 10.5, 30.0], "elements": "O Si O O O Si Si Si Si O O Si O O Si O O Si O O O Si O O O O O Si Si Si O O O O O Si O Si O Si O O O Si Si O O O Si Si O O Si O Si O O O O O O Si O O Si O O O O O O Si Hf O O Hf O Hf O Hf O O Hf O Hf O O O O O Hf Hf Hf O O Hf O O O Hf O Hf O Hf O O O O Hf Hf Hf Hf O Hf O O O Hf O O O O O Hf O Hf O O O O Hf O O O O Hf O O O O O Hf O O O O Lu O O O O O Nb Nb O O Nb Nb Nb O O O O O Nb Lu O O O O", "tags": "00010110100001111010110111100011010001011100000110011110100001100101011122221121112222111111222122112222111122111222211221212211111221112122221111111111111111111111111111", "positions_angstrom": [[9.705, 2.914, 5.48], [5.353, 4.503, 6.89], [2.316, 9.972, 6.004], [6.141, 3.763, 10.798], [0.91, 6.389, 7.82], [9.21, 6.169, 12.052], [6.007, 0.155, 11.633], [0.956, 6.766, 6.221], [1.607, 7.111, 11.85], [6.154, 0.969, 8.086], [7.594, 1.298, 5.918], [10.492, 2.656, 8.63], [0.578, 3.699, 7.534], [7.408, 0.673, 10.944], [4.934, 2.722, 11.046], [1.607, 7.301, 10.237], [1.717, 10.101, 10.632], [9.18, 1.547, 6.256], [5.186, 10.101, 10.329], [6.654, 5.392, 6.511], [1.154, 3.549, 11.876], [2.117, 10.07, 12.201], [1.204, 1.643, 9.008], [0.935, 0.102, 13.178], [7.81, 8.741, 10.217], [3.402, 0.356, 12.6], [9.253, 4.558, 12.245], [7.882, 5.614, 7.516], [3.874, 9.891, 6.541], [2.011, 6.292, 9.006], [0.124, 6.861, 12.419], [6.408, 6.344, 10.128], [5.508, 2.968, 6.373], [2.502, 5.806, 12.184], [10.183, 0.298, 5.907], [0.75, 9.684, 6.47], [4.953, 0.424, 5.838], [7.765, 7.208, 9.776], [9.308, 1.839, 7.855], [2.384, 4.429, 11.332], [9.752, 0.094, 9.898], [3.661, 3.506, 11.612], [0.666, 5.363, 5.398], [6.073, 1.426, 6.52], [3.725, 6.947, 6.703], [9.153, 5.271, 6.672], [5.13, 4.514, 8.511], [2.197, 4.845, 9.75], [10.074, 3.3, 11.633], [10.303, 4.247, 6.213], [4.221, 5.457, 6.246], [9.884, 3.233, 10.017], [0.793, 0.112, 9.417], [9.167, 9.807, 12.275], [6.317, 4.798, 9.594], [3.804, 10.355, 8.105], [9.663, 1.946, 12.42], [2.442, 7.147, 5.767], [4.506, 8.368, 6.466], [0.769, 9.697, 8.103], [0.193, 8.203, 6.004], [8.552, 10.055, 10.797], [5.463, 1.648, 12.169], [7.91, 7.113, 8.167], [4.909, 0.551, 9.055], [2.244, 8.429, 12.644], [7.689, 4.542, 8.738], [4.437, 1.959, 9.715], [3.37, 6.848, 8.3], [6.282, 9.538, 12.723], [9.014, 6.457, 10.468], [9.876, 0.499, 13.138], [1.21, 5.754, 24.079], [1.202, 1.752, 22.511], [1.21, 4.277, 22.695], [4.708, 0.5, 24.091], [9.714, 8.193, 20.908], [4.752, 5.035, 15.629], [2.96, 4.603, 24.511], [1.157, 6.024, 19.652], [6.152, 8.629, 17.688], [3.187, 5.854, 19.786], [6.458, 3.163, 22.985], [6.46, -0.649, 24.517], [1.207, 0.496, 24.09], [8.206, 9.53, 22.696], [6.659, 8.309, 20.772], [3.009, 3.166, 20.892], [0.699, 0.102, 19.812], [0.86, 7.623, 15.006], [2.434, -0.686, 18.832], [4.63, 1.995, 20.472], [8.209, 5.752, 24.081], [4.705, 7.0, 22.503], [1.208, 9.532, 22.689], [6.304, 2.446, 17.42], [2.957, 1.793, 24.465], [8.204, 1.753, 22.505], [7.924, 5.598, 18.316], [1.394, 2.139, 20.165], [6.461, 7.043, 24.459], [8.208, 0.501, 24.089], [4.709, 9.528, 22.702], [2.958, 3.161, 22.989], [8.827, 7.828, 16.103], [6.191, 5.726, 20.3], [6.358, 3.97, 16.34], [8.465, 0.014, 19.904], [6.458, 8.415, 22.987], [9.957, 8.417, 22.975], [7.219, 6.966, 17.112], [8.502, -0.594, 16.068], [10.018, 9.708, 17.417], [4.709, 5.748, 24.086], [2.952, 7.046, 24.456], [9.951, 1.797, 24.467], [8.204, 7.003, 22.496], [0.257, 7.768, 16.926], [6.346, 6.548, 15.285], [9.959, 4.608, 24.509], [4.708, 4.276, 22.696], [7.154, 0.548, 16.949], [9.959, 7.048, 24.446], [8.098, 6.731, 20.326], [4.705, 1.749, 22.506], [2.957, 8.414, 22.981], [1.925, 1.596, 18.163], [7.977, 2.68, 18.524], [9.878, 2.662, 20.637], [6.01, 0.71, 19.696], [8.026, 1.86, 20.384], [9.96, -0.647, 24.507], [6.459, 4.601, 24.509], [1.175, 3.969, 19.164], [5.237, 6.094, 17.688], [5.52, 9.269, 19.513], [2.954, -0.649, 24.51], [10.557, 3.43, 16.676], [8.208, 4.28, 22.694], [1.211, 7.002, 22.492], [6.455, 1.794, 24.46], [9.956, 3.165, 22.99], [6.444, 2.953, 20.946], [0.384, 6.001, 17.773], [4.448, 3.853, 14.2], [4.964, 3.249, 18.785], [9.561, 4.191, 18.422], [3.679, 8.697, 19.893], [6.745, 9.172, 15.209], [5.033, 7.131, 12.997], [3.227, 4.273, 16.797], [5.13, 1.45, 15.885], [6.484, 7.752, 13.66], [2.62, 8.228, 15.036], [4.237, -0.252, 17.828], [2.153, 8.837, 16.793], [5.345, -0.404, 16.313], [9.782, 9.35, 19.456], [4.823, 5.206, 19.234], [7.997, 6.858, 12.863], [3.52, 6.747, 15.341], [9.79, 5.591, 20.267], [8.527, 7.952, 18.703], [3.115, 0.72, 20.21], [1.817, 2.968, 16.836], [3.912, 1.846, 14.097], [2.197, 2.05, 15.305], [9.281, 0.426, 14.633], [4.054, 9.616, 15.016], [1.056, 8.117, 18.982]]}, "run_times": ["melt and quench of 2 cells with the learned potential PET-MAD, 64 runs (170 atoms): 2,197 to 5,024 s each on 4 vCPUs (AMD EPYC, Intel Xeon).", "r²SCAN relaxation, 128 runs (170 atoms): 110 to 1,292 s each on 16 vCPUs (AMD EPYC, Intel Xeon).", "HSE06 single point, 4 runs (170 atoms): 473 to 808 s each on 16 vCPUs (AMD EPYC, Intel Xeon)."]}